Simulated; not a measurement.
{"formula": "C10H19Br2N3", "space_group": "P2_1", "property": "relaxed structure and formation energy", "method": {"name": "r²SCAN+rVV10", "program": "dft", "known_error": "On molecular and organic crystals with hydrogen in our tests, none with a Hubbard U, it put 14 formation energies 0.1 eV per atom below their measured enthalpies, and made volumes 5% too small, on average. Its competing phases and elements may have used any of our builds. Put on one zero, their energies agreed within 0.13 meV per atom in nine of ten, but about one magnetic run in fifty ended in another state."}, "notes": ["The hull is built from a list of measured and predicted phases of these elements, in the same method. Most of those were relaxed by a learned potential and then loosely by DFT, which in a few left the potential's cell as it was.", "The formation energy leaves out zero-point energy, which matters with so much hydrogen, and in our tests those of compounds rich in N–H bonds lay 0.06 to 0.19 eV per atom below their measured enthalpies.", "The cohesive energy is relative to free atoms, and not to free molecules.", "An organic compound can lie far above the hull and still keep, since its bonds change only over high barriers.", "The groups are judged by their atoms' distances, and leave out bonds to metals.", "A label such as C1 counts that element's sites, in the structure's order.", "The formation energy is relative to graphite, H₂ molecules, N₂ molecules and solid Br₂.", "Our list of phases has no other structure of this formula, so none was compared.", "In a crystal of molecules, the gap in r²SCAN+rVV10 was typically 35 to 45% narrower than by G₀W₀ in our tests."], "values": {"formation_energy_eV_per_atom": -0.212, "energy_above_hull_meV_per_atom": 118, "cohesive_energy_eV_per_atom": 4.29, "band_gap_eV": 3.32, "gap_is_direct": true, "least_direct_gap_eV": 3.32, "density_g_per_cm3": 1.66, "volume_Å3_per_atom": 10.03, "magnetic_order": "none", "covalent_groups_of_non_metals_per_formula_unit": {"C10H19N3": 1}, "dimensions_of_bonding": 0, "is_polar": true, "nearest_neighbours_Å": {"H–N": 1.02, "C–H": 1.08, "C–N": 1.33, "H–Br": 2.27}, "neighbours": {"C1, C3 and C4": "1 H at 1.08 to 1.09 Å and 2 C at 1.36 to 1.41 Å (C–C–C 119 to 121°)", "C2": "2 N at 1.33 and 1.36 Å and 1 C at 1.41 Å", "C5 and C8": "3 H at 1.09 to 1.10 Å and 1 C at 1.53 Å", "C6": "1 H at 1.08 Å, 1 C at 1.36 Å and 1 N at 1.37 Å (C–C–N 122°)", "C7": "1 H at 1.09 Å, 1 N at 1.50 Å and 2 C at 1.52 and 1.53 Å", "C9": "2 H at 1.09 Å (107° apart), 1 N at 1.47 Å and 1 C at 1.52 Å (N–C–C 114°)", "C10": "1 H at 1.10 Å and 3 C at 1.53 Å", "H1, H3, H10, H15 and H18": "1 N at 1.02 to 1.04 Å, facing 1 Br at 2.27 to 2.39 Å (N–H···Br 153 to 177°)", "H2, H4, H5, H6, H7, H8, H9, H11, H12, H13, H14, H16, H17 and H19": "1 C at 1.08 to 1.10 Å", "N1": "2 H at 1.02 and 1.03 Å (114° apart) and 1 C at 1.33 Å", "N2": "3 C (1 at 1.36, 1 at 1.37 and 1 at 1.47 Å)", "N3": "3 H at 1.04 Å and 1 C at 1.50 Å", "Br1": "2 H at 2.28 and 2.30 Å (131° apart)", "Br2": "2 H at 2.27 and 2.33 Å (82° apart)"}, "lowest_mixture_of_other_formulas": [{"formula": "NH4Br", "space_group": "P-43m", "share_of_atoms": 0.353, "formation_energy_eV_per_atom": -0.6, "structure_is_from": "the Materials Project"}, {"formula": "CH4", "space_group": "I-43m", "share_of_atoms": 0.294, "formation_energy_eV_per_atom": -0.258, "structure_is_from": "the Materials Project"}, {"formula": "C", "share_of_atoms": 0.235}, {"formula": "NH3", "space_group": "P2_13", "share_of_atoms": 0.118, "formation_energy_eV_per_atom": -0.365, "structure_is_from": "the Materials Project"}], "energy_above_that_mixture_meV_per_atom": 118}, "structure": {"cell": {"a": 5.82, "b": 12.429, "c": 9.55, "beta": 99.17}, "sites": [["C", "2a", 0.0091, 0, 0.0607], ["C", "2a", 0.0467, 0.1324, 0.2479], ["C", "2a", 0.0821, 0.5838, 0.8733], ["C", "2a", 0.2343, 0.9626, 0.1132], ["C", "2a", 0.2504, 0.6576, 0.2977], ["C", "2a", 0.3561, 0.0115, 0.2294], ["C", "2a", 0.3545, 0.1034, 0.5628], ["C", "2a", 0.4015, 0.1367, 0.826], ["C", "2a", 0.4093, 0.1432, 0.4208], ["C", "2a", 0.4854, 0.1672, 0.6879], ["H", "2a", 0.0527, 0.2607, 0.3873], ["H", "2a", 0.0931, 0.4621, 0.0311], ["H", "2a", 0.1929, 0.7469, 0.7373], ["H", "2a", 0.1693, 0.7054, 0.2071], ["H", "2a", 0.1676, 0.1099, 0.5645], ["H", "2a", 0.1831, 0.6877, 0.3907], ["H", "2a", 0.1925, 0.5742, 0.279], ["H", "2a", 0.254, 0.6158, 0.911], ["H", "2a", 0.212, 0.1393, 0.8149], ["H", "2a", 0.2694, 0.9429, 0.5205], ["H", "2a", 0.3151, 0.8988, 0.061], ["H", "2a", 0.3885, 0.2304, 0.4136], ["H", "2a", 0.4103, 0.6258, 0.5888], ["H", "2a", 0.4589, 0.0561, 0.862], ["H", "2a", 0.4282, 0.9561, 0.6799], ["H", "2a", 0.4357, 0.2511, 0.6644], ["H", "2a", 0.4689, 0.1936, 0.9096], ["H", "2a", 0.4387, 0.4653, 0.4606], ["H", "2a", 0.5318, 0.9883, 0.2748], ["N", "2a", 0.0444, 0.7118, 0.6845], ["N", "2a", 0.2645, 0.0942, 0.2969], ["N", "2a", 0.4081, 0.9855, 0.5762], ["Br", "2a", 0.1162, 0.4076, 0.5503], ["Br", "2a", 0.4636, 0.3276, 0.1531]], "relaxed_in": "r²SCAN+rVV10", "before_relaxation": {"source": "a measured one from the Crystallography Open Database", "space_group": "P2_1", "cell": {"a": 5.931, "b": 12.456, "c": 9.681, "beta": 99.73}, "sites": [["C", "2a", 0.005, 0, 0.0677], ["C", "2a", 0.0506, 0.1338, 0.2454], ["C", "2a", 0.0777, 0.5837, 0.8709], ["C", "2a", 0.2331, 0.9636, 0.1176], ["C", "2a", 0.2553, 0.6561, 0.3006], ["C", "2a", 0.3497, 0.0108, 0.2301], ["C", "2a", 0.3569, 0.1071, 0.5581], ["C", "2a", 0.3975, 0.1479, 0.8154], ["C", "2a", 0.4101, 0.1452, 0.4176], ["C", "2a", 0.4855, 0.1723, 0.6818], ["H", "2a", 0.025, 0.2588, 0.371], ["H", "2a", 0.0851, 0.4655, 0.0072], ["H", "2a", 0.145, 0.7458, 0.74], ["H", "2a", 0.1806, 0.7015, 0.2266], ["H", "2a", 0.1928, 0.1173, 0.5567], ["H", "2a", 0.2038, 0.6742, 0.3865], ["H", "2a", 0.2191, 0.5824, 0.2776], ["H", "2a", 0.2234, 0.6091, 0.9063], ["H", "2a", 0.2338, 0.1537, 0.7994], ["H", "2a", 0.2799, 0.953, 0.5406], ["H", "2a", 0.2975, 0.9084, 0.0725], ["H", "2a", 0.3922, 0.2226, 0.4119], ["H", "2a", 0.4314, 0.6288, 0.5869], ["H", "2a", 0.4414, 0.0763, 0.8456], ["H", "2a", 0.4481, 0.9746, 0.6651], ["H", "2a", 0.4549, 0.2484, 0.6605], ["H", "2a", 0.4614, 0.1981, 0.8867], ["H", "2a", 0.4828, 0.4724, 0.472], ["H", "2a", 0.4953, 0.9856, 0.2661], ["N", "2a", 0.0335, 0.7151, 0.6904], ["N", "2a", 0.2631, 0.0961, 0.2958], ["N", "2a", 0.4054, 0.99, 0.5746], ["Br", "2a", 0.1195, 0.4118, 0.5455], ["Br", "2a", 0.4798, 0.3334, 0.1557]]}}, "measured": ["Measured at an unlisted temperature: a = 5.931 Å, b = 12.456 Å, c = 9.681 Å and β = 99.73° (Wang et al., Acta Crystallographica E, 2008; COD 2218365). The relaxed volume is 3.2% smaller. In the measured cell, the relaxed fractional coordinates put every atom but H within 0.15 Å of its measured place, and every H within 0.30 Å. A measured place of H is often rough, above all where it was found with X-rays, which hardly see H and put it too near the atom that it is bonded to."], "notes_on_the_results": {"notes": ["DFT reaches this structure both by itself and after a learned potential has taken the relaxation's first steps. No distortion of lower symmetry was looked for, except any that an order of spins or orbitals brings, so the crystal may be unstable against one.", "The strongest bonds, judged by their lengths, form separate C₁₀H₁₉N₃ groups and single Br atoms, and the shortest contact between those is H–Br at 2.27 Å. Between atoms other than H it is N–Br at 3.24 Å.", "No moments survive from a start with parallel spins.", "The band gap is direct, at the zone-boundary point k = (0.5, 0, 0). The valence bands are as high at a point near k = (0.33, 0.06, 0.25), to within 0.01 eV. Here k is in the reciprocal axes of the conventional cell."]}, "run_times": {"relaxation_and_ground_state": ["The learned potential PET-MAD, first guess at the structure, which DFT may not use (68 atoms): 37 s on 4 vCPUs (AMD EPYC).", "r²SCAN+rVV10 single point, 2 runs (68 atoms, 20 k-points, spin-polarised): 23 to 28 s each on 16 vCPUs (AMD EPYC).", "r²SCAN+rVV10 relaxation, 4 runs (68 atoms): from 32 s (12 k-points, 11 steps) to 56 s (20 k-points, 14 steps) on 16 vCPUs, summing to 3.0 min.", "r²SCAN+rVV10 single point with band energies, 3 runs (68 atoms, 20 k-points): from 26 s (bands at 20 k-points) to 43 s (bands at 65 k-points) on 16 vCPUs (AMD EPYC), summing to 1.7 min.", "Together these used 90 vCPU-minutes."]}}